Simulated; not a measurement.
{"formula": "K2LiBP2O8", "space_group": "P2_1/c", "property": "elastic stiffness", "method": {"name": "r²SCAN, from the stresses under strains of about 1% with the atoms relaxed, at 0 K", "program": "dft", "known_error": "In our tests of r²SCAN on semiconductors and insulators without moments, the bulk modulus was typically 6% from the measured one (167 crystals), and the shear modulus 4%, mostly too high (57)."}, "notes": ["The constants are the independent ones, in Voigt's notation, with x along a and y in the plane of a and b.", "The first three moduli are a polycrystal's, as Hill's means of Reuss's and Voigt's bounds, and they give the sound speeds and the Debye temperature. The hydrostatic bulk modulus is a single crystal's, in the limit of zero pressure. The minimum conductivity is Cahill's estimate of what vibrations alone would carry in the same solid fully disordered, at high temperature, and isn't the crystal's.", "An elastically stable crystal can still have unstable vibrations.", "The remaining notes are on the crystal's structure and ground state.", "The gap in r²SCAN is typically 20 to 30% too narrow, by our tests."], "values": {"bulk_modulus_GPa": 54.9, "shear_modulus_GPa": 32.7, "young_modulus_GPa": 82.0, "poisson_ratio": 0.25, "elastically_stable": true, "elastic_constants_GPa": {"C11": 75.9, "C12": 18.8, "C13": 41.9, "C22": 150, "C23": 39.7, "C33": 92.6, "C44": 43.8, "C55": 33.1, "C66": 28.0, "C15": -7.3, "C25": -16.5, "C35": -2.0, "C46": -9.5}, "density_g_per_cm3": 2.63, "hydrostatic_bulk_modulus_GPa": 52.2, "bulk_modulus_bounds_GPa": [52.2, 57.7], "shear_modulus_bounds_GPa": [30.0, 35.5], "universal_anisotropy_index": 1.0, "bulk_over_shear_modulus": 1.68, "young_moduli_along_x_y_z_GPa": [55.7, 126, 62.8], "linear_compressibilities_along_x_y_z_per_TPa": [10.1, 4.8, 4.28], "longitudinal_sound_speed_km_per_s": 6.12, "transverse_sound_speed_km_per_s": 3.53, "mean_sound_speed_km_per_s": 3.91, "debye_temperature_K": 497, "minimum_lattice_thermal_conductivity_W_per_m_K": 1.3}, "measured": ["Measured on LiK2BP2O8 (monoclinic): density 2.632 g/cm³ (from X-ray cell)."], "structure": {"cell": {"a": 8.344, "b": 8.8, "c": 12.331, "beta": 127.24}, "sites": [["K", "4e", 0.062, 0.2231, 0.0879], ["K", "4e", 0.2745, 0.7245, 0.3213], ["Li", "4e", 0.1912, 0.0834, 0.8811], ["B", "4e", 0.4656, 0.5864, 0.1249], ["P", "4e", 0.2074, 0.077, 0.3914], ["P", "4e", 0.4714, 0.6057, 0.6713], ["O", "4e", 0.0647, 0.0069, 0.2525], ["O", "4e", 0.1275, 0.2177, 0.4135], ["O", "4e", 0.2618, 0.5499, 0], ["O", "4e", 0.2956, 0.5569, 0.53], ["O", "4e", 0.3234, 0.0714, 0.7904], ["O", "4e", 0.41, 0.1259, 0.4187], ["O", "4e", 0.4459, 0.5404, 0.7794], ["O", "4e", 0.4498, 0.7187, 0.1905]], "relaxed_in": "r²SCAN", "starting_structure": "a calculated one from the Materials Project"}, "ground_state": {"method": "r²SCAN", "program": "dft", "energy_above_hull_meV_per_atom": 0, "magnetic_order": "none"}, "run_times": {"this_property": ["r²SCAN relaxation in a fixed cell for the elastic constants, 9 runs (56 atoms, 36 k-points): from 23 s (5 steps) to 1.8 min (7 steps) on 16 vCPUs, summing to 9.7 min."]}}